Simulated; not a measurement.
{"formula": "MoO3", "space_group": "P2_1/c", "property": "surface energy and band edges", "of": {"face": "(1 0 -1)", "termination": "half a plane of O, with O at 1.51 Å and Mo at 1.79 Å beneath it as cut"}, "method": {"name": "r²SCAN on a slab", "program": "dft"}, "notes": ["The cut leaves half of one plane on each side, and a face that ends in a whole plane can have very different values.", "The cut breaks 6.7 Mo–O (1.91 Å) bonds per nm², for the two new faces together.", "The slab is bare and stoichiometric. A learned potential (PET-OMat) chose its cut and starting positions, from which r²SCAN relaxed it.", "The remaining notes are on the crystal's structure and ground state.", "The gap in r²SCAN is typically 20 to 30% too narrow, by our tests."], "caution": "Some of these results are doubtful; see the notes after them.", "values": {"surface_energy_J_per_m2": null, "ionisation_energy_eV": null, "electron_affinity_eV": null}, "structure": {"cell": {"a": 7.192, "b": 7.62, "c": 10.526, "beta": 131.97}, "sites": [["Mo", "4e", 0.0389, 0.0436, 0.2871], ["Mo", "4e", 0.4589, 0.5349, 0.7083], ["O", "4e", 0.0221, 0.239, 0.7294], ["O", "4e", 0.2073, 0.0139, 0.9976], ["O", "4e", 0.2136, 0.0538, 0.5039], ["O", "4e", 0.284, 0.5351, 0.2835], ["O", "4e", 0.2864, 0.5357, 0.7883], ["O", "4e", 0.4894, 0.739, 0.2071]], "relaxed_in": "r²SCAN", "starting_structure": "a calculated one from the Materials Project", "slab": {"atoms": 64, "thickness_A": 14.4, "surface_cell": {"a": 7.62, "b": 7.83, "gamma": 90.0}}}, "ground_state": {"method": "r²SCAN", "program": "dft", "energy_above_hull_meV_per_atom": 0, "magnetic_order": "none"}, "notes_on_the_results": {"notes": ["More than 3.5 Å below the face, neighbouring atoms move 0.5 Å against each other as the slab relaxes, so it may no longer be a piece of this crystal. So its figures are unreliable, and none is given as a value."], "on_the_method": {"known_error": "None applies, since it gives no value."}}, "run_times": {"this_property": ["The learned potential PET-OMat, first guess at the structure, which DFT may not use (32 atoms): 10 s on 4 vCPUs (Intel Xeon).", "The learned potential PET-OMat, screening and relaxations of candidate slabs, 3 runs (at most 128 atoms): from 3.7 min (1 face) to 18 min (12 faces) on 16 vCPUs, summing to 25 min.", "r²SCAN relaxation in a fixed cell, 5 runs (9 k-points, cell with vacuum): from 32 s (64 atoms, 7 steps) to 79 s (96 atoms, 6 steps) on 16 vCPUs (AMD EPYC), summing to 4.3 min.", "r²SCAN single point, 7 runs (cell with vacuum): from 13 s (64 atoms, 4 k-points) to 54 s (96 atoms, 9 k-points) on 16 vCPUs, summing to 3.3 min.", "r²SCAN single point, 3 runs (32 atoms, 36 k-points): 18 to 20 s each on 4 vCPUs (AMD EPYC), summing to 57 s.", "r²SCAN single point with band energies, 2 runs (96 atoms, 9 k-points, bands at 20 k-points, cell with vacuum): 61 s to 1.9 min each on 16 vCPUs (AMD EPYC).", "r²SCAN single point with band energies, 2 runs (32 atoms, bands at 1 k-point): 14 s (3×3×3 k-mesh) and 16 s (24 k-points) on 4 vCPUs (AMD EPYC).", "HSE06 single point (32 atoms, 24 k-points): 35 s on 16 vCPUs (AMD EPYC).", "HSE06 single point, 2 runs (64 atoms, 4 k-points, cell with vacuum): 17 to 54 min each on 16 vCPUs (AMD EPYC).", "Together these used 29 vCPU-hours.", "These runs were for 3 cuts of its faces together."]}}